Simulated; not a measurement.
{"formula": "Y4IrIn", "space_group": "F-43m", "property": "shifts of the vibrations at Γ with pressure", "method": {"name": "harmonic modes at Γ, from force constants by displacements in r²SCAN, in cells with 2% less and more volume, with the shape and atoms relaxed, in the same magnetic order", "program": "The DFT code, with our own scripts for the modes and their slopes", "known_error": "In our only test on a metal, Sb, the slope was nearly twice the measured one, while in 14 insulators without moments, half of 62 measured slopes, all under 10 cm⁻¹ per GPa, were met within 0.4."}, "notes": ["A Grüneisen parameter is −d ln ν/d ln V, and a slope is that times the frequency over the bulk modulus, both at zero pressure and 0 K.", "Under 50 cm⁻¹ neither a Grüneisen parameter nor a slope counts as a value, since a small error in the forces can change them much.", "In our tests, two codes' Grüneisen parameters differed by up to 0.15 for lines above 170 cm⁻¹, and mostly by up to 0.4 for those from 90 to 150, and none under 90 was compared. For a line near 90 cm⁻¹ that pressure softens fast, they were −5.9 and −4.4.", "In our tests on 20 non-magnetic metals in r²SCAN, 1.5 times the k-points along each axis changed the highest line's Grüneisen parameter by 3% or less in 18, and by 10 and 14% in the other two.", "The k-points can move a metal's low modes far: in our tests a denser mesh raised one by half in one metal, and made a large imaginary one real in another.", "The values leave out spin–orbit coupling."], "caution": "Some of these results are doubtful; see the notes after them.", "structure": {"cell": {"a": 13.688}, "sites": [["Y", "16e", 0.0987, 0.0987, 0.0987], ["Y", "24f", 0.3093, 0, 0], ["Y", "24g", 0.5581, 0.25, 0.25], ["Ir", "16e", 0.8907, 0.8907, 0.8907], ["In", "16e", 0.333, 0.333, 0.333]], "relaxed_in": "r²SCAN", "starting_structure": "a calculated one from the Materials Project"}, "values": {"highest_mode_slope_cm-1_per_GPa": 4.2, "highest_mode_gruneisen_parameter": 1.51, "least_gruneisen_parameter_of_modes_from_50_cm-1": 0.1, "modes": [{"frequency_cm-1": 40, "symmetry": "E", "allowed_in": "Raman", "gruneisen_parameter": null, "slope_cm-1_per_GPa": null, "kinetic_energy_and_motion": "Y 67%, Ir 32%"}, {"frequency_cm-1": 50, "symmetry": "T1", "allowed_in": "neither Raman nor infrared", "gruneisen_parameter": null, "slope_cm-1_per_GPa": null, "kinetic_energy_and_motion": "Ir 72%, Y 27%"}, {"frequency_cm-1": 64, "symmetry": "T2", "allowed_in": "Raman and infrared", "gruneisen_parameter": 2.2, "slope_cm-1_per_GPa": 2.0, "kinetic_energy_and_motion": "Y 51%, Ir 42%"}, {"frequency_cm-1": 77, "symmetry": "T1", "allowed_in": "neither Raman nor infrared", "gruneisen_parameter": 0.6, "slope_cm-1_per_GPa": 0.7, "kinetic_energy_and_motion": "Y 72%, In 18%"}, {"frequency_cm-1": 82, "symmetry": "E", "allowed_in": "Raman", "gruneisen_parameter": 1.2, "slope_cm-1_per_GPa": 1.5, "kinetic_energy_and_motion": "Y 49%, In 34%, Ir 17%"}, {"frequency_cm-1": 83, "symmetry": "T2", "allowed_in": "Raman and infrared", "gruneisen_parameter": 0.8, "slope_cm-1_per_GPa": 1.0, "kinetic_energy_and_motion": "In 46%, Ir 39%, Y 16%"}, {"frequency_cm-1": 89, "symmetry": "T1", "allowed_in": "neither Raman nor infrared", "gruneisen_parameter": 1.6, "slope_cm-1_per_GPa": 2.1, "kinetic_energy_and_motion": "In 78%, Y 17%"}, {"frequency_cm-1": 97, "symmetry": "T2", "allowed_in": "Raman and infrared", "gruneisen_parameter": 1.1, "slope_cm-1_per_GPa": 1.6, "kinetic_energy_and_motion": "Y 50%, In 36%"}, {"frequency_cm-1": 104, "symmetry": "T2", "allowed_in": "Raman and infrared", "gruneisen_parameter": 1.6, "slope_cm-1_per_GPa": 2.4, "kinetic_energy_and_motion": "Y 81%, In 18%"}, {"frequency_cm-1": 104, "symmetry": "E", "allowed_in": "Raman", "gruneisen_parameter": 1.5, "slope_cm-1_per_GPa": 2.3, "kinetic_energy_and_motion": "In 44%, Ir 43%"}, {"frequency_cm-1": 105, "symmetry": "T1", "allowed_in": "neither Raman nor infrared", "gruneisen_parameter": 1.4, "slope_cm-1_per_GPa": 2.2, "kinetic_energy_and_motion": "Y 100%"}, {"frequency_cm-1": 106, "symmetry": "A1", "allowed_in": "Raman", "gruneisen_parameter": 0.1, "slope_cm-1_per_GPa": 0.2, "kinetic_energy_and_motion": "Ir 56%, Y 41%"}, {"frequency_cm-1": 109, "symmetry": "T2", "allowed_in": "Raman and infrared", "gruneisen_parameter": 1.6, "slope_cm-1_per_GPa": 2.6, "kinetic_energy_and_motion": "In 55%, Ir 29%, Y 17%"}, {"frequency_cm-1": 113, "symmetry": "E", "allowed_in": "Raman", "gruneisen_parameter": 1.6, "slope_cm-1_per_GPa": 2.6, "kinetic_energy_and_motion": "Y 71%, In 21%"}, {"frequency_cm-1": 123, "symmetry": "T2", "allowed_in": "Raman and infrared", "gruneisen_parameter": 1.6, "slope_cm-1_per_GPa": 2.9, "kinetic_energy_and_motion": "Y 94%"}, {"frequency_cm-1": 128, "symmetry": "A1", "allowed_in": "Raman", "gruneisen_parameter": 1.7, "slope_cm-1_per_GPa": 3.2, "kinetic_energy_and_motion": "In 52%, Y 40%"}, {"frequency_cm-1": 134, "symmetry": "T1", "allowed_in": "neither Raman nor infrared", "gruneisen_parameter": 1.7, "slope_cm-1_per_GPa": 3.2, "kinetic_energy_and_motion": "Y 94%"}, {"frequency_cm-1": 134, "symmetry": "A1", "allowed_in": "Raman", "gruneisen_parameter": 1.8, "slope_cm-1_per_GPa": 3.5, "kinetic_energy_and_motion": "Y 58%, In 42%"}, {"frequency_cm-1": 135, "symmetry": "T2", "allowed_in": "Raman and infrared", "gruneisen_parameter": 1.4, "slope_cm-1_per_GPa": 2.9, "kinetic_energy_and_motion": "Y 91%"}, {"frequency_cm-1": 143, "symmetry": "T1", "allowed_in": "neither Raman nor infrared", "gruneisen_parameter": 1.1, "slope_cm-1_per_GPa": 2.3, "kinetic_energy_and_motion": "Y 95%"}, {"frequency_cm-1": 144, "symmetry": "T2", "allowed_in": "Raman and infrared", "gruneisen_parameter": 1.7, "slope_cm-1_per_GPa": 3.5, "kinetic_energy_and_motion": "Y 81%, Ir 16%"}, {"frequency_cm-1": 147, "symmetry": "A1", "allowed_in": "Raman", "gruneisen_parameter": 1.4, "slope_cm-1_per_GPa": 3.0, "kinetic_energy_and_motion": "Y 68%, Ir 32%"}, {"frequency_cm-1": 152, "symmetry": "T2", "allowed_in": "Raman and infrared", "gruneisen_parameter": 1.6, "slope_cm-1_per_GPa": 3.5, "kinetic_energy_and_motion": "Y 83%"}, {"frequency_cm-1": 157, "symmetry": "E", "allowed_in": "Raman", "gruneisen_parameter": 1.2, "slope_cm-1_per_GPa": 2.7, "kinetic_energy_and_motion": "Y 100%"}, {"frequency_cm-1": 159, "symmetry": "A1", "allowed_in": "Raman", "gruneisen_parameter": 1.3, "slope_cm-1_per_GPa": 3.1, "kinetic_energy_and_motion": "Y 94%"}, {"frequency_cm-1": 167, "symmetry": "T1", "allowed_in": "neither Raman nor infrared", "gruneisen_parameter": 1.7, "slope_cm-1_per_GPa": 4.1, "kinetic_energy_and_motion": "Y 96%"}, {"frequency_cm-1": 170, "symmetry": "T2", "allowed_in": "Raman and infrared", "gruneisen_parameter": 1.63, "slope_cm-1_per_GPa": 4.1, "kinetic_energy_and_motion": "Y 85%"}, {"frequency_cm-1": 188, "symmetry": "T2", "allowed_in": "Raman and infrared", "gruneisen_parameter": 1.51, "slope_cm-1_per_GPa": 4.2, "kinetic_energy_and_motion": "Y 99%"}], "bulk_modulus_GPa": 68}, "ground_state": {"method": "r²SCAN", "program": "dft", "energy_above_hull_meV_per_atom": 7, "magnetic_order": "ferromagnetic", "kind_of_order_is_decided_in_this_method": false}, "notes_on_the_results": {"notes": ["If it's really a metal, free electrons largely hide the infrared lines.", "A separate calculation of its harmonic spectrum, by frozen waves, found no imaginary mode at its own wavevectors.", "The remaining notes are on the crystal's structure and ground state.", "DFT often gives a metal weak moments that the real one lacks, so this one's may not be real.", "The moments vanish in a run with spin–orbit coupling, so the magnetic order that is given may exist only without it."]}, "run_times": {"this_property": ["r²SCAN relaxation in a fixed cell, 3 runs (24 atoms, 5×5×5 k-mesh, spin-polarised): from 1.8 min (3 steps) to 2.8 min (4 steps) on 16 vCPUs (AMD EPYC), summing to 6.8 min.", "r²SCAN finite-difference Γ-point phonons with their ground state, 3 runs (24 atoms, 5×5×5 k-mesh, spin-polarised): 20 to 24 min each on 16 vCPUs (AMD EPYC), summing to 66 min.", "Together these used 19 vCPU-hours."]}}